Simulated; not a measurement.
{"formula": "Mg2Pd5ZnSi2", "space_group": "P4/mbm", "property": "plasma frequency and Fermi velocity", "method": {"name": "r²SCAN", "program": "The DFT code and BoltzTraP2 26.3.1", "known_error": "In our tests on 28 metals, its plasma frequencies missed the measured ones by 13% in the median and were mostly too high, most of all in the magnets Fe and FeSn, at 1.7 and 2.6 times the measured."}, "notes": ["BoltzTraP2 interpolated the bands from 3025 irreducible k-points. The sums over the Fermi surface are at 300 K, without spin–orbit coupling. The plasma frequency is Drude's, unscreened. All electrons are taken to have one mean free path λ, which isn't calculated. Correlations that make electrons heavier are left out."], "structure": {"cell": {"a": 9.583, "c": 3.363}, "sites": [["Mg", "4g", 0.1701, 0.6701, 0], ["Pd", "2c", 0, 0.5, 0.5], ["Pd", "8j", 0.0736, 0.2023, 0.5], ["Zn", "2a", 0, 0, 0], ["Si", "4g", 0.3693, 0.8693, 0]], "relaxed_in": "r²SCAN", "starting_structure": "a calculated one from the Alexandria database"}, "values": {"plasma_frequency_eV": 4.32, "rms_fermi_velocity_1e5_m_per_s": 5.24, "resistivity_times_mean_free_path_1e-16_ohm_m2": 15.0, "lowest_plasma_frequency_eV": 3.68, "highest_plasma_frequency_eV": 5.37, "resistivity_times_mean_free_path_along_best_axis_1e-16_ohm_m2": 10.9, "resistivity_times_mean_free_path_along_worst_axis_1e-16_ohm_m2": 18.4}, "ground_state": {"method": "r²SCAN", "program": "dft", "energy_above_hull_meV_per_atom": 70, "magnetic_order": "none"}, "notes_on_the_results": {"notes": ["The plasma frequency is 3.68 eV in the ab plane and 5.37 along c, with a root mean square of 4.32. On their own k-mesh, these sums have 0.40 states per eV and atom at the Fermi level.", "The resistivity times λ is 18.4 × 10⁻¹⁶ Ω m² in the ab plane and 10.9 along c, with a harmonic mean of 15.0."]}, "run_times": {"this_property": ["r²SCAN single point with band energies, 16 runs (20 atoms, 144 k-points): from 22 s (bands at 40 k-points) to 1.7 min (bands at 320 k-points) on 16 vCPUs (Intel Xeon), summing to 16 min.", "BoltzTraP2, band interpolation and Boltzmann transport, 6 runs (20 atoms): from 4 s (9 bands, 84 irreducible k-points) to 82 s (9 bands, 3,025 irreducible k-points) on 4 vCPUs (AMD EPYC), summing to 1.9 min.", "Together these used 4.5 vCPU-hours."]}}